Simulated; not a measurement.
{"formula": "BaSiSe3", "space_group": "P2_1/c", "property": "Bader charges", "method": {"name": "r²SCAN+rVV10, with Bader's analysis of the density", "program": "our DFT code", "known_error": "In our tests on over 100 crystals, our DFT code's and VASP's mean charges of an element differed by 0.01 e in the median, and by about 0.3 e at most, in perchlorates, where our DFT code's match a calculation with all the electrons."}, "notes": ["Sites are numbered by element in the order of the structure's list, and are given only where an element's atoms differ by 0.05 e or more.", "A Bader charge is not an oxidation state: in a salt it's usually smaller, and in an alloy it also counts how the atoms share the space.", "Our own script averages the atoms' charges, and gives any maximum of the density on a bond between two like atoms of a non-metal or metalloid to those atoms.", "The remaining notes are on the crystal's structure and ground state.", "The gap in r²SCAN+rVV10 is typically 20 to 30% too narrow, by our tests."], "values": {"mean_charges_e": {"Ba": 1.51, "Si": 2.23, "Se": -1.25}, "charges_of_unlike_sites_e": {"Se1": -1.27, "Se2": -1.2, "Se3": -1.26}, "mean_basin_volumes_Å3": {"Ba": 29.0, "Si": 8.4, "Se": 40.6}}, "structure": {"cell": {"a": 6.209, "b": 9.032, "c": 12.507, "beta": 107.61}, "sites": [["Ba", "4e", 0.1424, 0.1787, 0.1912], ["Si", "4e", 0.1171, 0.6048, 0.0965], ["Se", "4e", 0.0112, 0.1652, 0.9124], ["Se", "4e", 0.2062, 0.5478, 0.9343], ["Se", "4e", 0.3542, 0.5309, 0.2581]], "relaxed_in": "r²SCAN+rVV10", "starting_structure": "a calculated one from the Alexandria database"}, "ground_state": {"method": "r²SCAN+rVV10", "program": "our DFT code", "energy_above_hull_meV_per_atom": 88, "magnetic_order": "none"}, "notes_on_the_results": {"notes": ["The basins leave out 5% of the cell, where the density is under 0.001 electrons per bohr³.", "The remaining notes are on the crystal's structure and ground state.", "Another structure of this formula, one from Alexandria in space group C2/m, lies 65 meV per atom below the crystal."]}, "run_times": {"this_property": ["Our DFT code, r²SCAN+rVV10 single point with Bader charges (20 atoms, 60 k-points): 35 s on 16 vCPUs (Intel Xeon)."]}}